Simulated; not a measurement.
{"formula": "Li2LaAlH8", "space_group": "P-1", "property": "electric field gradients and quadrupole couplings", "method": {"name": "r²SCAN", "program": "dft", "known_error": "In our tests on 74 crystals, 83 quadrupole couplings of various elements lay typically 10% from the measured ones, and within 25% four times in five, though small ones can be far off."}, "notes": ["The gradients are for atoms at rest. Vzz is the tensor's principal value of largest size. A coupling is the size of eQVzz/h, for the isotope's tabulated quadrupole moment Q (Stone, IAEA, INDC(NDS)-0833, 2021). A site's number counts its element's sites in the structure's order.", "Our tests had no ²H.", "The remaining notes are on the crystal's structure and ground state.", "The gap in r²SCAN is typically 20 to 30% too narrow, by our tests."], "caution": "Some of these results are doubtful; see the notes after them.", "structure": {"cell": {"a": 4.56, "b": 4.564, "c": 5.799, "alpha": 89.41, "beta": 73.91, "gamma": 86.96}, "sites": [["Li", "2i", 0.448, 0.5211, 0.2461], ["La", "1a", 0, 0, 0], ["Al", "1f", 0.5, 0, 0.5], ["H", "2i", 0.1923, 0.2289, 0.6185], ["H", "2i", 0.2169, 0.4859, 0.0404], ["H", "2i", 0.2808, 0.7263, 0.6357], ["H", "2i", 0.4239, 0.9573, 0.2155]], "relaxed_in": "r²SCAN", "starting_structure": "a calculated one from the Alexandria database"}, "values": {"sites": {"Li": {"Vzz_1e21_V_per_m2": -0.146, "asymmetry": 0.75, "isotope": "7Li", "quadrupole_coupling_size_MHz": 0.141, "highest_NQR_line_MHz": 0.077}, "La": {"Vzz_1e21_V_per_m2": -8.89, "asymmetry": 0.96, "isotope": "139La", "quadrupole_coupling_size_MHz": 44.3, "highest_NQR_line_MHz": 8.56}, "Al": {"Vzz_1e21_V_per_m2": 3.03, "asymmetry": 0.48, "Vzz_axis": "at 82° to the line to its nearest atom, an H", "isotope": "27Al", "quadrupole_coupling_size_MHz": 10.8, "highest_NQR_line_MHz": 3.1}, "H1": {"Vzz_1e21_V_per_m2": 0.61, "asymmetry": 0.5, "isotope": "2H", "quadrupole_coupling_size_MHz": 0.042, "highest_NQR_line_MHz": 0.037}, "H2": {"Vzz_1e21_V_per_m2": -0.106, "asymmetry": 0.85, "isotope": "2H", "quadrupole_coupling_size_MHz": 0.0073, "highest_NQR_line_MHz": 0.007}, "H3": {"Vzz_1e21_V_per_m2": 0.53, "asymmetry": 0.35, "isotope": "2H", "quadrupole_coupling_size_MHz": 0.037, "highest_NQR_line_MHz": 0.031}, "H4": {"Vzz_1e21_V_per_m2": 0.49, "asymmetry": 0.11, "isotope": "2H", "quadrupole_coupling_size_MHz": 0.034, "highest_NQR_line_MHz": 0.026}}}, "ground_state": {"method": "r²SCAN", "program": "dft", "energy_above_hull_meV_per_atom": 55, "magnetic_order": "none"}, "notes_on_the_results": {"notes": ["By Löwdin's projections, Al's p orbital along the axis of Vzz holds 0.64 electrons, and the two across it 0.75 each on average. These counts move charge from anions to cations, so they compare only between sites with like neighbours, and to about 0.03 electron. In our tests an imbalance of under 0.2 electron followed the gradient poorly.", "Where the asymmetry is near 1, Vzz's sign and axis say little."]}, "run_times": {"this_property": ["r²SCAN single point with electric field gradients (12 atoms, 336 k-points): 5 s on 16 vCPUs (Intel Xeon).", "r²SCAN single point (12 atoms, 336 k-points): 8 s on 16 vCPUs (Intel Xeon).", "Together these used 3.5 vCPU-minutes."]}}